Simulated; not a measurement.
{"formula": "Na2AlF5", "space_group": "Cmcm", "property": "band gap", "method": {"name": "HSE06, without phonons or spin–orbit coupling, but for the values that name the coupling", "program": "dft"}, "values": {"band_gap_eV": 8.75, "gap_type": "direct", "valence_top_at": "Γ", "conduction_bottom_at": "Γ", "least_direct_gap_eV": 8.75, "band_gap_with_spin_orbit_eV": 8.75}, "structure": {"cell": {"a": 3.708, "b": 11.28, "c": 10.328}, "sites": [["Na", "8f", 0, 0.1369, 0.0649], ["Al", "4c", 0, 0.8425, 0.25], ["F", "4c", 0, 0.3313, 0.25], ["F", "8f", 0, 0.048, 0.6276], ["F", "8f", 0, 0.2699, 0.6234]], "relaxed_in": "r²SCAN", "starting_structure": "a calculated one from the Alexandria database"}, "ground_state": {"method": "r²SCAN", "program": "dft", "energy_above_hull_meV_per_atom": 39, "band_gap_eV": 7.34, "magnetic_order": "none"}, "notes_on_the_results": {"notes": ["Spin–orbit coupling doesn't change the gap in r²SCAN on this structure, and so is taken not to change HSE06's."], "on_the_method": {"known_error": "In our tests on 19 halides to which it gave over 6 eV, HSE06 was 2 eV narrower than the measured gap on average."}}, "run_times": {"this_property": ["HSE06 single point with band energies (16 atoms, 24 k-points, bands at 4 k-points): 7 s on 16 vCPUs (AMD EPYC).", "r²SCAN+SOC single point with band energies (16 atoms, 48 k-points, with a search for the band edges over many further k-points): 11 s on 16 vCPUs (Intel Xeon).", "Together these used 4.8 vCPU-minutes.", "Of these, the runs added for a study of the band edges with spin–orbit coupling (methods run: r²SCAN+SOC) used 2.9 vCPU-minutes.", "A calculation may also rest on runs that weren't added for it."]}}